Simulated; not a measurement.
{"formula": "MgIrPdZn", "space_group": "F-43m", "property": "plasma frequency and Fermi velocity", "method": {"name": "r²SCAN", "program": "The DFT code and BoltzTraP2 26.3.1", "known_error": "In our tests on 28 metals, its plasma frequencies missed the measured ones by 13% in the median and were mostly too high, most of all in the magnets Fe and FeSn, at 1.7 and 2.6 times the measured."}, "notes": ["BoltzTraP2 interpolated the bands from 120 irreducible k-points. The sums over the Fermi surface are at 300 K, without spin–orbit coupling. The plasma frequency is Drude's, unscreened. All electrons are taken to have one mean free path λ, which isn't calculated. Correlations that make electrons heavier are left out."], "structure": {"cell": {"a": 6.111}, "sites": [["Mg", "4a", 0, 0, 0], ["Ir", "4c", 0.25, 0.25, 0.25], ["Pd", "4d", 0.75, 0.75, 0.75], ["Zn", "4b", 0.5, 0.5, 0.5]], "relaxed_in": "r²SCAN", "starting_structure": "a calculated one from the Alexandria database"}, "values": {"plasma_frequency_eV": 6.2, "rms_fermi_velocity_1e5_m_per_s": 8.01, "resistivity_times_mean_free_path_1e-16_ohm_m2": 11.2}, "ground_state": {"method": "r²SCAN", "program": "dft", "energy_above_hull_meV_per_atom": 50, "magnetic_order": "none"}, "notes_on_the_results": {"notes": ["On their own k-mesh, these sums have 0.33 states per eV and atom at the Fermi level."]}, "run_times": {"this_property": ["r²SCAN single point with band energies, 3 runs (4 atoms, 9×9×9 k-mesh): from 13 s (bands at 56 k-points) to 19 s (bands at 320 k-points) on 4 vCPUs (Intel Xeon), summing to 48 s.", "BoltzTraP2, band interpolation and Boltzmann transport, 2 runs (4 atoms, 4 bands): 7 s (120 irreducible k-points) and 8 s (56 irreducible k-points) on 4 vCPUs (AMD EPYC).", "Together these used 4.2 vCPU-minutes."]}}